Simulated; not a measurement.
{"material": "amorphous Hf₀.₈La₀.₂O₁.₉ on Si", "family": "amorphous insulators on silicon, germanium and other cubic channels", "design": {"channel": "Si", "host": "Hf", "guest": "La", "share": 0.2, "nitrogen": 0}, "what": "one periodic stack of amorphous Hf₀.₈La₀.₂O₁.₉ and Si(001), with two interfaces", "formula": "Hf32La8O92Si88", "method": "A stack is periodic, with two abrupt interfaces on Si(001), and has no native oxide, interlayer, hydrogen or fixed charge. The insulator has just enough extra anions to take the electrons of the faces' cut bonds. The insulator was melted and quenched between the faces by the learned potential PET-MAD, with every mass set to 25 u, under restraints that keep the channel whole, its back bonds free of anions, the anions apart and the film unpolarised. Then r²SCAN relaxed it for up to about eight steps at one k-point, with the channel's inner planes held, and lined up the two sides by the potentials at their atoms. The insulator's edges are medians over 6 cells of the glass alone, which PET-MAD quenched and r²SCAN relaxed. They are from PBE0 with 1/ε∞ of exact exchange, in one snapshot of PET-MAD's zero-point and 300 K vibrations. The channel's edges are HSE06's at r²SCAN's lattice, with the valence edge raised as spin–orbit coupling raises r²SCAN's. The code is our DFT code, but for the channel's lattice and spin–orbit shift and the glass's ε∞, which are VASP's.", "check_against_measurements": {"summary": "This method failed its check, against internal photoemission from one group on 12 channels and photoemission from seven groups on silicon. Between channels, a change in the insulator's conduction edge over the channel's valence edge was 0.68 eV off (root mean square), where 0.5 was allowed and predicting no change gives 0.70. A change of insulator was 0.69 eV off for electrons, against 0.64, and 0.87 for holes, against 0.92. Without silica, both were about twice as far off as predicting no change. Against internal photoemission, the conduction edges of insulators other than silica lay 0.5 eV too low on silicon, on average, and 0.5 eV too high on germanium. Barriers for holes were 0.7 eV too high on average, and Al₂O₃'s and HfO₂'s on silicon 0.9 to 2.3 eV too high. Nine of the alloy channels weren't compared, SiGe among them. The channel's gap, which the barrier for electrons subtracts, is unchecked, as are the density, the permittivity and the bonds.", "properties": {}}, "caveats": ["The potential feels no long-range field, and it sets where the ions near the interface end up, and so the interface's dipole. Melting eight pairs again in r²SCAN moved their mean barriers by up to 0.7 eV, and the standard errors leave that out.", "A stack has a gap if r²SCAN gives it over 0.3 eV at its one k-point. The others are averaged in, and the mean is unsound if they are the majority.", "By our own rule, a cell is partly crystallised if its cations' strongest Bragg peak is over half a perfect crystal's. Glassy ones have 0.15 to 0.4 of it, and some lie between.", "The hybrid's gaps of these glasses can miss those of real films by about 2 eV either way. Silica's is 9.9 eV against a measured 8.9 (Afanas'ev and Stesmans, 2000)."], "against_photoemission": "This very pair wasn't compared. In the check's HfO₂ on Si, the insulator's conduction edge over the channel's valence edge is 0.65 eV below the median of 3 series of measurements (whose values span 0.1 eV), and the barrier for holes is 1.12 eV above the median of 6 series of measurements (whose values span 0.6 eV). In the check's Hf₀.₉Si₀.₁O₂ on Si, the insulator's conduction edge over the channel's valence edge is 0.25 eV below one group's measured value, and the barrier for holes is 0.63 eV above one group's measured value. This design may miss by another amount.", "this_stack": {"electron_barrier_ev": 1.257, "hole_barrier_ev": 3.856, "r2scan_gap_at_one_k_point_ev": 1.183}, "mean_of_all_stacks": {"electron_barrier_ev": 1.648, "hole_barrier_ev": 3.462, "percent_with_a_gap": 100.0}, "partly_crystallised": false, "strongest_bragg_peak_of_the_cations": 0.206, "mean_atom_of_the_channel_faces": {"bonds_to_insulator_anions": 2.062, "bonds_to_insulator_cations": 0.0, "bonds_along_the_face": 0.0, "share_with_under_four_bonds": 0.0}, "largest_force_left_ev_angstrom": 0.26, "quench_ps": 13.8, "structure_from_learned_potential": {"lattice_angstrom": [[10.88, 0.0, 0.0], [0.0, 10.88, 0.0], [0.0, 0.0, 31.004]], "sites_fractional": [["Si", 0.0248, 0.0144, 0.4383], ["Si", 0.2318, 0.2221, 0.4406], ["Si", 0.9758, 0.4819, 0.4401], ["Si", 0.276, 0.7631, 0.4412], ["Si", 0.4839, 0.973, 0.4345], ["Si", 0.7716, 0.2666, 0.4393], ["Si", 0.5132, 0.5106, 0.4425], ["Si", 0.719, 0.722, 0.4418], ["Si", 0.1272, 0.3749, 0.3987], ["Si", 0.3737, 0.1211, 0.395], ["Si", 0.1319, 0.8703, 0.3966], ["Si", 0.3797, 0.623, 0.3961], ["Si", 0.6224, 0.3713, 0.3973], ["Si", 0.8776, 0.1212, 0.3954], ["Si", 0.6247, 0.864, 0.3932], ["Si", 0.8718, 0.6268, 0.3975], ["Si", 0.0014, 0.2516, 0.352], ["Si", 0.2492, 0.9974, 0.3507], ["Si", 0.9998, 0.7496, 0.353], ["Si", 0.2497, 0.4995, 0.353], ["Si", 0.4996, 0.2486, 0.3521], ["Si", 0.7497, 0.9983, 0.3518], ["Si", 0.498, 0.7453, 0.3496], ["Si", 0.748, 0.4993, 0.3523], ["Si", 0.125, 0.125, 0.307], ["Si", 0.375, 0.375, 0.307], ["Si", 0.125, 0.625, 0.307], ["Si", 0.375, 0.875, 0.307], ["Si", 0.625, 0.125, 0.307], ["Si", 0.875, 0.375, 0.307], ["Si", 0.625, 0.625, 0.307], ["Si", 0.875, 0.875, 0.307], ["Si", 0.0, 0.0, 0.2632], ["Si", 0.25, 0.25, 0.2632], ["Si", 0.0, 0.5, 0.2632], ["Si", 0.25, 0.75, 0.2632], ["Si", 0.5, 0.0, 0.2632], ["Si", 0.75, 0.25, 0.2632], ["Si", 0.5, 0.5, 0.2632], ["Si", 0.75, 0.75, 0.2632], ["Si", 0.125, 0.375, 0.2193], ["Si", 0.375, 0.125, 0.2193], ["Si", 0.125, 0.875, 0.2193], ["Si", 0.375, 0.625, 0.2193], ["Si", 0.625, 0.375, 0.2193], ["Si", 0.875, 0.125, 0.2193], ["Si", 0.625, 0.875, 0.2193], ["Si", 0.875, 0.625, 0.2193], ["Si", 0.0, 0.25, 0.1755], ["Si", 0.25, 0.0, 0.1755], ["Si", 0.0, 0.75, 0.1755], ["Si", 0.25, 0.5, 0.1755], ["Si", 0.5, 0.25, 0.1755], ["Si", 0.75, 0.0, 0.1755], ["Si", 0.5, 0.75, 0.1755], ["Si", 0.75, 0.5, 0.1755], ["Si", 0.125, 0.125, 0.1316], ["Si", 0.375, 0.375, 0.1316], ["Si", 0.125, 0.625, 0.1316], ["Si", 0.375, 0.875, 0.1316], ["Si", 0.625, 0.125, 0.1316], ["Si", 0.875, 0.375, 0.1316], ["Si", 0.625, 0.625, 0.1316], ["Si", 0.875, 0.875, 0.1316], ["Si", 0.0072, 0.9922, 0.0887], ["Si", 0.2505, 0.253, 0.0858], ["Si", 0.9983, 0.5, 0.0885], ["Si", 0.2565, 0.7484, 0.0845], ["Si", 0.4927, 0.007, 0.0859], ["Si", 0.7485, 0.2543, 0.0883], ["Si", 0.5005, 0.4986, 0.0856], ["Si", 0.7482, 0.7565, 0.0898], ["Si", 0.1179, 0.3755, 0.0428], ["Si", 0.3816, 0.1433, 0.0377], ["Si", 0.1327, 0.8785, 0.0404], ["Si", 0.3805, 0.6203, 0.0376], ["Si", 0.6287, 0.3773, 0.0416], ["Si", 0.8783, 0.1206, 0.0506], ["Si", 0.6224, 0.8773, 0.0456], ["Si", 0.8777, 0.6357, 0.0482], ["Si", 0.0008, 0.2288, 0.0032], ["Si", 0.23, 0.0356, 0.9978], ["Si", 0.0203, 0.7276, 0.0014], ["Si", 0.224, 0.5124, 0.9972], ["Si", 0.5254, 0.2511, 0.9864], ["Si", 0.7368, 0.0233, 0.007], ["Si", 0.5356, 0.7323, 0.9979], ["Si", 0.7469, 0.5277, 0.0034], ["O", 0.9259, 0.2488, 0.958], ["O", 0.8469, 0.8735, 0.66], ["O", 0.7949, 0.9962, 0.805], ["O", 0.0321, 0.6069, 0.593], ["Hf", 0.7195, 0.9326, 0.6146], ["O", 0.2742, 0.4058, 0.6774], ["Hf", 0.9737, 0.6509, 0.7325], ["O", 0.4445, 0.2834, 0.7693], ["O", 0.6672, 0.124, 0.7066], ["O", 0.5136, 0.8086, 0.9542], ["Hf", 0.2128, 0.8286, 0.7747], ["O", 0.886, 0.7685, 0.7707], ["O", 0.1143, 0.8754, 0.6143], ["O", 0.624, 0.6096, 0.455], ["O", 0.5713, 0.0128, 0.6374], ["O", 0.8387, 0.4818, 0.9656], ["O", 0.3984, 0.0495, 0.5643], ["O", 0.7326, 0.5397, 0.8897], ["O", 0.0613, 0.4697, 0.7095], ["Hf", 0.8429, 0.5633, 0.8317], ["O", 0.4635, 0.4838, 0.5747], ["O", 0.6693, 0.1963, 0.807], ["O", 0.8729, 0.3744, 0.4483], ["O", 0.0743, 0.3638, 0.6241], ["O", 0.2748, 0.1779, 0.8835], ["O", 0.1114, 0.1304, 0.9869], ["O", 0.2001, 0.657, 0.8959], ["O", 0.6991, 0.3097, 0.9152], ["Hf", 0.8518, 0.1945, 0.8196], ["O", 0.9367, 0.5132, 0.7773], ["Hf", 0.4908, 0.1619, 0.6053], ["O", 0.6052, 0.8087, 0.8295], ["Hf", 0.0177, 0.4734, 0.5482], ["O", 0.6092, 0.9962, 0.8881], ["O", 0.9424, 0.2334, 0.7608], ["Hf", 0.1259, 0.5293, 0.649], ["O", 0.6335, 0.9241, 0.5561], ["O", 0.8457, 0.1436, 0.8828], ["O", 0.6672, 0.7343, 0.6194], ["O", 0.4892, 0.6175, 0.888], ["O", 0.036, 0.6862, 0.6711], ["Hf", 0.1165, 0.118, 0.7621], ["O", 0.965, 0.9652, 0.482], ["O", 0.2748, 0.0018, 0.7593], ["O", 0.3374, 0.2892, 0.5995], ["O", 0.4467, 0.0982, 0.8371], ["O", 0.8408, 0.3729, 0.841], ["Hf", 0.6744, 0.281, 0.6729], ["O", 0.2829, 0.5836, 0.6245], ["Hf", 0.9311, 0.2138, 0.6097], ["Hf", 0.3664, 0.3515, 0.5341], ["Hf", 0.2333, 0.9963, 0.5933], ["O", 0.3817, 0.8731, 0.4589], ["O", 0.1627, 0.6734, 0.7457], ["Hf", 0.0284, 0.7396, 0.8951], ["O", 0.2914, 0.8591, 0.5522], ["O", 0.6371, 0.4563, 0.6445], ["La", 0.0654, 0.1119, 0.9054], ["O", 0.2728, 0.442, 0.8428], ["Hf", 0.97, 0.7793, 0.6194], ["O", 0.5139, 0.2454, 0.5459], ["Hf", 0.211, 0.2445, 0.6474], ["Hf", 0.5583, 0.6924, 0.7802], ["Hf", 0.6596, 0.6241, 0.672], ["Hf", 0.5947, 0.3796, 0.787], ["La", 0.3095, 0.646, 0.5505], ["O", 0.5564, 0.9584, 0.7611], ["O", 0.1962, 0.4447, 0.5436], ["Hf", 0.1629, 0.4641, 0.8928], ["O", 0.1456, 0.1795, 0.7026], ["La", 0.6823, 0.3715, 0.5477], ["O", 0.4807, 0.5936, 0.6798], ["Hf", 0.8707, 0.3852, 0.9119], ["La", 0.7577, 0.9352, 0.7285], ["La", 0.4457, 0.0962, 0.7185], ["La", 0.6649, 0.7717, 0.9042], ["Hf", 0.5705, 0.4473, 0.9029], ["O", 0.6617, 0.154, 0.991], ["O", 0.7332, 0.2203, 0.4873], ["O", 0.2421, 0.4494, 0.9499], ["O", 0.104, 0.1356, 0.6032], ["O", 0.8422, 0.0625, 0.5911], ["O", 0.8732, 0.742, 0.856], ["O", 0.8297, 0.566, 0.6991], ["O", 0.8461, 0.8172, 0.572], ["O", 0.0049, 0.5283, 0.4888], ["O", 0.3198, 0.0789, 0.6437], ["O", 0.9642, 0.7618, 0.954], ["Hf", 0.701, 0.1219, 0.9233], ["O", 0.474, 0.5237, 0.7705], ["O", 0.2327, 0.6901, 0.4825], ["O", 0.1232, 0.6229, 0.9893], ["O", 0.2121, 0.256, 0.7891], ["O", 0.3707, 0.8773, 0.8793], ["O", 0.6755, 0.2326, 0.6093], ["O", 0.125, 0.1208, 0.4507], ["O", 0.7461, 0.7863, 0.4885], ["O", 0.0512, 0.9336, 0.7605], ["O", 0.0043, 0.918, 0.8835], ["O", 0.4982, 0.3797, 0.9575], ["La", 0.2715, 0.4653, 0.7533], ["O", 0.9084, 0.3238, 0.56], ["Hf", 0.4316, 0.4621, 0.6391], ["O", 0.9869, 0.5478, 0.8841], ["Hf", 0.9551, 0.8992, 0.818], ["O", 0.511, 0.7321, 0.5355], ["O", 0.5528, 0.0094, 0.4798], ["O", 0.2896, 0.2562, 0.4868], ["O", 0.0471, 0.3246, 0.8923], ["O", 0.6457, 0.6296, 0.9813], ["Hf", 0.698, 0.7149, 0.5497], ["Hf", 0.4, 0.047, 0.902], ["Hf", 0.4612, 0.909, 0.5271], ["O", 0.2699, 0.0043, 0.9482], ["O", 0.5129, 0.3645, 0.8494], ["O", 0.6797, 0.5605, 0.802], ["O", 0.7759, 0.9792, 0.9579], ["O", 0.8686, 0.2837, 0.6681], ["O", 0.4848, 0.2696, 0.665], ["O", 0.7107, 0.3685, 0.7345], ["Hf", 0.6035, 0.0081, 0.8201], ["O", 0.1253, 0.7935, 0.8285], ["O", 0.5044, 0.1566, 0.9398], ["La", 0.7817, 0.0137, 0.5083], ["O", 0.3705, 0.7374, 0.798], ["Hf", 0.3505, 0.7119, 0.8637], ["O", 0.6417, 0.74, 0.7259], ["Hf", 0.9009, 0.3844, 0.7255], ["Hf", 0.3512, 0.2625, 0.8314], ["O", 0.782, 0.5581, 0.5487], ["O", 0.0182, 0.0883, 0.8224], ["O", 0.4581, 0.4582, 0.4879]]}, "structure_after_r2scan": {"lattice_angstrom": [[10.88, 0.0, 0.0], [0.0, 10.88, 0.0], [0.0, 0.0, 31.004]], "sites_fractional": [["Si", 0.0207, 0.0179, 0.4379], ["Si", 0.2265, 0.2242, 0.4377], ["Si", 0.9715, 0.4829, 0.4397], ["Si", 0.2727, 0.7688, 0.4408], ["Si", 0.4805, 0.9761, 0.4342], ["Si", 0.7699, 0.267, 0.4376], ["Si", 0.5131, 0.5148, 0.4409], ["Si", 0.7162, 0.7269, 0.4423], ["Si", 0.1228, 0.3778, 0.3978], ["Si", 0.3719, 0.1234, 0.3943], ["Si", 0.1282, 0.8733, 0.3967], ["Si", 0.3768, 0.6269, 0.3964], ["Si", 0.6206, 0.3725, 0.3968], ["Si", 0.8755, 0.1228, 0.3945], ["Si", 0.6217, 0.8664, 0.3936], ["Si", 0.8701, 0.6308, 0.3983], ["Si", 0.0006, 0.2518, 0.3512], ["Si", 0.2485, 0.9972, 0.3505], ["Si", 0.9994, 0.75, 0.3527], ["Si", 0.2493, 0.5004, 0.3526], ["Si", 0.4992, 0.2491, 0.3514], ["Si", 0.7486, 0.998, 0.3514], ["Si", 0.4975, 0.7456, 0.3494], ["Si", 0.7481, 0.5008, 0.3524], ["Si", 0.125, 0.125, 0.307], ["Si", 0.375, 0.375, 0.307], ["Si", 0.125, 0.625, 0.307], ["Si", 0.375, 0.875, 0.307], ["Si", 0.625, 0.125, 0.307], ["Si", 0.875, 0.375, 0.307], ["Si", 0.625, 0.625, 0.307], ["Si", 0.875, 0.875, 0.307], ["Si", 0.0, 0.0, 0.2632], ["Si", 0.25, 0.25, 0.2632], ["Si", 0.0, 0.5, 0.2632], ["Si", 0.25, 0.75, 0.2632], ["Si", 0.5, 0.0, 0.2632], ["Si", 0.75, 0.25, 0.2632], ["Si", 0.5, 0.5, 0.2632], ["Si", 0.75, 0.75, 0.2632], ["Si", 0.125, 0.375, 0.2193], ["Si", 0.375, 0.125, 0.2193], ["Si", 0.125, 0.875, 0.2193], ["Si", 0.375, 0.625, 0.2193], ["Si", 0.625, 0.375, 0.2193], ["Si", 0.875, 0.125, 0.2193], ["Si", 0.625, 0.875, 0.2193], ["Si", 0.875, 0.625, 0.2193], ["Si", 0.0, 0.25, 0.1755], ["Si", 0.25, 0.0, 0.1755], ["Si", 0.0, 0.75, 0.1755], ["Si", 0.25, 0.5, 0.1755], ["Si", 0.5, 0.25, 0.1755], ["Si", 0.75, 0.0, 0.1755], ["Si", 0.5, 0.75, 0.1755], ["Si", 0.75, 0.5, 0.1755], ["Si", 0.125, 0.125, 0.1316], ["Si", 0.375, 0.375, 0.1316], ["Si", 0.125, 0.625, 0.1316], ["Si", 0.375, 0.875, 0.1316], ["Si", 0.625, 0.125, 0.1316], ["Si", 0.875, 0.375, 0.1316], ["Si", 0.625, 0.625, 0.1316], ["Si", 0.875, 0.875, 0.1316], ["Si", 0.0067, 0.9921, 0.089], ["Si", 0.2517, 0.2515, 0.0852], ["Si", 0.999, 0.4981, 0.0886], ["Si", 0.2551, 0.7475, 0.0848], ["Si", 0.4942, 0.0053, 0.0857], ["Si", 0.7464, 0.2556, 0.0883], ["Si", 0.4996, 0.498, 0.0854], ["Si", 0.749, 0.7552, 0.0895], ["Si", 0.1185, 0.3745, 0.0421], ["Si", 0.3804, 0.1371, 0.0366], ["Si", 0.1295, 0.875, 0.0405], ["Si", 0.3769, 0.6193, 0.0374], ["Si", 0.6233, 0.3737, 0.0403], ["Si", 0.8768, 0.1208, 0.0514], ["Si", 0.6233, 0.8759, 0.045], ["Si", 0.8731, 0.6279, 0.0481], ["Si", 0.0033, 0.2234, 0.0043], ["Si", 0.2298, 0.0279, 0.9975], ["Si", 0.0142, 0.724, 0.0033], ["Si", 0.2196, 0.5137, 0.9958], ["Si", 0.5217, 0.2438, 0.9858], ["Si", 0.7375, 0.0241, 0.0069], ["Si", 0.5327, 0.7302, 0.9986], ["Si", 0.7407, 0.5231, 0.0022], ["O", 0.9271, 0.2437, 0.9594], ["O", 0.8362, 0.8667, 0.6592], ["O", 0.8042, 0.9863, 0.8072], ["O", 0.0285, 0.6139, 0.5907], ["Hf", 0.7065, 0.9602, 0.6208], ["O", 0.2695, 0.4048, 0.6754], ["Hf", 0.9674, 0.6381, 0.7306], ["O", 0.4437, 0.2632, 0.7665], ["O", 0.7042, 0.0857, 0.6789], ["O", 0.5038, 0.8027, 0.9542], ["Hf", 0.2165, 0.8241, 0.7641], ["O", 0.8939, 0.7644, 0.7682], ["O", 0.0936, 0.8878, 0.6132], ["O", 0.6243, 0.6112, 0.4548], ["O", 0.5288, 0.0111, 0.634], ["O", 0.8253, 0.4735, 0.9629], ["O", 0.3687, 0.0695, 0.557], ["O", 0.7145, 0.5383, 0.8855], ["O", 0.0511, 0.4624, 0.7054], ["Hf", 0.8369, 0.5469, 0.8319], ["O", 0.4622, 0.488, 0.5731], ["O", 0.6757, 0.1868, 0.806], ["O", 0.8675, 0.377, 0.449], ["O", 0.0706, 0.3755, 0.6182], ["O", 0.2723, 0.1594, 0.8801], ["O", 0.1115, 0.1242, 0.9868], ["O", 0.1833, 0.6502, 0.8899], ["O", 0.6936, 0.3018, 0.9112], ["Hf", 0.8582, 0.1817, 0.8202], ["O", 0.9303, 0.5017, 0.7758], ["Hf", 0.4766, 0.1654, 0.5997], ["O", 0.6046, 0.8038, 0.8215], ["Hf", 0.0195, 0.4744, 0.548], ["O", 0.612, 0.9878, 0.885], ["O", 0.9359, 0.2222, 0.759], ["Hf", 0.1207, 0.5368, 0.647], ["O", 0.6188, 0.9472, 0.56], ["O", 0.8507, 0.1405, 0.8843], ["O", 0.6542, 0.7436, 0.6204], ["O", 0.467, 0.6053, 0.8788], ["O", 0.0228, 0.686, 0.6693], ["Hf", 0.1109, 0.1143, 0.7564], ["O", 0.9612, 0.97, 0.4822], ["O", 0.2733, 0.9977, 0.7467], ["O", 0.3348, 0.2989, 0.5985], ["O", 0.4455, 0.0824, 0.8345], ["O", 0.8455, 0.3611, 0.8414], ["Hf", 0.6723, 0.2744, 0.6656], ["O", 0.2799, 0.5859, 0.6234], ["Hf", 0.9274, 0.2213, 0.6052], ["Hf", 0.3611, 0.3557, 0.5303], ["Hf", 0.2189, 0.0012, 0.5908], ["O", 0.3755, 0.8804, 0.4588], ["O", 0.1581, 0.6616, 0.7415], ["Hf", 0.0117, 0.7226, 0.9002], ["O", 0.2963, 0.8585, 0.5586], ["O", 0.6313, 0.4528, 0.6429], ["La", 0.0683, 0.0993, 0.906], ["O", 0.2644, 0.4245, 0.8401], ["Hf", 0.9563, 0.7825, 0.6171], ["O", 0.5065, 0.2494, 0.5411], ["Hf", 0.1999, 0.2509, 0.6441], ["Hf", 0.5573, 0.6741, 0.7772], ["Hf", 0.6537, 0.6242, 0.6698], ["Hf", 0.5887, 0.3613, 0.7835], ["La", 0.3129, 0.6497, 0.5487], ["O", 0.5773, 0.9776, 0.7541], ["O", 0.1964, 0.4505, 0.5417], ["Hf", 0.1588, 0.4551, 0.8909], ["O", 0.1215, 0.1844, 0.6972], ["La", 0.6746, 0.3785, 0.5405], ["O", 0.4765, 0.594, 0.6783], ["Hf", 0.8704, 0.3678, 0.9125], ["La", 0.7766, 0.9268, 0.7284], ["La", 0.4452, 0.0743, 0.7073], ["La", 0.6299, 0.7586, 0.8986], ["Hf", 0.5608, 0.4362, 0.8991], ["O", 0.6599, 0.1525, 0.9895], ["O", 0.7303, 0.2187, 0.4854], ["O", 0.2393, 0.4513, 0.9481], ["O", 0.0968, 0.1479, 0.597], ["O", 0.8373, 0.0701, 0.591], ["O", 0.8822, 0.7274, 0.8524], ["O", 0.8189, 0.5557, 0.6991], ["O", 0.8326, 0.8332, 0.5721], ["O", 0.0015, 0.5283, 0.4888], ["O", 0.2991, 0.0847, 0.6407], ["O", 0.9479, 0.7607, 0.9574], ["Hf", 0.6974, 0.1136, 0.9221], ["O", 0.4686, 0.5057, 0.7671], ["O", 0.2281, 0.6996, 0.483], ["O", 0.1181, 0.6241, 0.9857], ["O", 0.2113, 0.245, 0.7838], ["O", 0.3851, 0.8597, 0.8778], ["O", 0.6616, 0.2306, 0.6028], ["O", 0.1219, 0.1232, 0.4508], ["O", 0.7402, 0.7921, 0.4894], ["O", 0.0496, 0.9312, 0.7565], ["O", 0.0191, 0.8979, 0.8824], ["O", 0.4944, 0.3676, 0.9542], ["La", 0.265, 0.4545, 0.7513], ["O", 0.8998, 0.3304, 0.5562], ["Hf", 0.4277, 0.4624, 0.6365], ["O", 0.976, 0.5305, 0.8872], ["Hf", 0.9684, 0.888, 0.8174], ["O", 0.5073, 0.7447, 0.5336], ["O", 0.5497, 0.0125, 0.4795], ["O", 0.2846, 0.2645, 0.4832], ["O", 0.0507, 0.3108, 0.8925], ["O", 0.6393, 0.626, 0.9812], ["Hf", 0.6875, 0.7275, 0.5521], ["Hf", 0.3998, 0.0338, 0.9005], ["Hf", 0.4553, 0.9217, 0.5279], ["O", 0.2677, 0.9967, 0.9471], ["O", 0.5068, 0.3485, 0.846], ["O", 0.6788, 0.5421, 0.798], ["O", 0.7798, 0.9817, 0.9581], ["O", 0.8648, 0.2928, 0.6626], ["O", 0.4835, 0.2603, 0.6634], ["O", 0.7028, 0.3404, 0.7301], ["Hf", 0.6063, 0.0033, 0.8164], ["O", 0.1531, 0.8021, 0.8215], ["O", 0.502, 0.1435, 0.9382], ["La", 0.778, 0.0147, 0.5098], ["O", 0.3719, 0.7326, 0.7896], ["Hf", 0.3287, 0.7102, 0.8551], ["O", 0.6403, 0.7343, 0.7251], ["Hf", 0.8934, 0.3744, 0.723], ["Hf", 0.3476, 0.2457, 0.828], ["O", 0.762, 0.5679, 0.5511], ["O", 0.0252, 0.0788, 0.8213], ["O", 0.4585, 0.4632, 0.4869]]}, "definitions": "The barrier for holes is the channel's valence edge less the insulator's, and that for electrons is the insulator's conduction edge less the channel's. By our own rule, the glass's valence edge passes over one filled level for every 20 anions, which in oxides usually puts it 0.2 to 0.7 eV under the highest, and with nitrogen can put it further. Its conduction edge passes over up to as many empty levels that are spread over fewer than ten atoms.", "run_times": ["r²SCAN and HSE06 on the channel's crystal in our DFT code (8 atoms): 26 s on 16 vCPUs (Intel Xeon).", "melt, quench and vibrations of the glass with PET-MAD, 6 runs (87 atoms): 775 to 842 s each on 4 vCPUs (Intel Xeon).", "r²SCAN relaxation of the glass in our DFT code, 6 runs (87 atoms): 113 to 552 s each on 16 vCPUs (AMD EPYC, Intel Xeon).", "levels of the glass in our DFT code, once with HSE06 and twice with dielectric-dependent PBE0, 6 runs (87 atoms): 281 to 565 s each on 16 vCPUs (AMD EPYC).", "melt and quench of the insulator on the channel with PET-MAD, 10 runs (220 atoms): 549 to 1,159 s each on 16 vCPUs (AMD EPYC).", "r²SCAN relaxation of the stack in our DFT code, 10 runs (220 atoms): 213 to 543 s each on 16 vCPUs (AMD EPYC, Intel Xeon)."]}